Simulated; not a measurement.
{"formula": "NdB2C2", "space_group": "P4/mbm", "property": "optical response and colour of a metal", "method": {"name": "r²SCAN", "program": "our DFT code", "known_error": "In our tests on 21 metals, its reflectance near 633 nm missed the measured one by 4 percentage points in the median, but by 19 to 28 in copper, TiN and AuAl₂, and in an earlier test by 38 in VN."}, "notes": ["The spectrum is that of independent particles, without local fields or spin–orbit coupling. The free electrons' damping isn't calculated, but taken as 0.1 eV. The transitions between bands are smeared by 0.1 eV, and their lifetimes, which would smooth peaks and dips, are left out.", "A reflectance is a flat surface's at normal incidence, and the colour is that of its mirror reflection in daylight. They and ε are means over polarisations. The film is free-standing and has that mean ε, and the sunlight is AM1.5G. The sphere is far smaller than the wavelength, and a value for a range is a mean over photon energy. The dip is the lowest clear local minimum from 390 to 750 nm, and its place is only rough.", "The 4f electrons of Nd are held in the core, so every transition from or to them is missing.", "The lowest plasmon is taken as the first energy at which ε₁ rises through zero with an ε₂ under 2, or under 5 if that zero is sharp. The strongest peak of energy loss can lie far higher.", "The remaining notes are on the crystal's structure and ground state.", "Nd is calculated as trivalent, with its 4f electrons held in the core, so their moment and levels are left out. Its PAW file is pslibrary's, regenerated with an added f projector that was set by agreement with VASP."], "values": {"unscreened_plasma_energy_of_free_electrons_eV": 5.13, "least_unscreened_plasma_energy_over_polarisations_eV": 4.91, "polarisation_of_plasmon_and_onset": "none, as they are those of the mean ε", "lowest_plasmon_eV": 1.61, "interband_onset_eV": null, "width_of_clear_window_above_plasmon_eV": 0.0, "reflectance_percent": {"450 nm": 24, "550 nm": 24, "633 nm": 30, "650 nm": 32}, "permittivity_at_633_nm": {"ε1": 0.78, "ε2": 5.6}, "dip_in_reflectance": {"wavelength_nm": 510, "reflectance_percent": 19}, "interband_ε2": {"0.5 eV": 14, "0.75 eV": 12, "1 eV": 4.3, "1.25 eV": 2.2, "1.5 eV": 1.8, "2 eV": 5.1, "3 eV": 4.1, "5 eV": 4.8}, "colour_CIELAB": {"L*": 56, "a*": 9, "b*": 2, "C*": 9}, "sunlight_absorbed_by_an_opaque_piece_percent": 51, "daylight_through_a_10_nm_film_percent": 63, "width_of_hyperbolic_range_eV": 0.0, "absorption_of_a_small_sphere_in_water_um2_per_um3": {"400 to 700 nm": 21, "700 to 1350 nm": 19}, "mean_interband_ε2_from_800_to_2500_nm": 6.7}, "structure": {"cell": {"a": 5.379, "c": 3.835}, "sites": [["Nd", "2a", 0, 0, 0], ["B", "4h", 0.1378, 0.6378, 0.5], ["C", "4h", 0.3391, 0.8391, 0.5]], "relaxed_in": "r²SCAN", "starting_structure": "a measured one from the Crystallography Open Database"}, "ground_state": {"method": "r²SCAN", "program": "our DFT code", "energy_above_hull_meV_per_atom": 0, "magnetic_order_without_4f_moments": "none"}, "notes_on_the_results": {"notes": ["The free electrons' plasma energy is 5.13 eV (5.2 across c and 4.9 along c). With the transitions between bands, the lowest plasmon lies at 1.61 eV, where the mean ε₁ rises through zero and ε₂, with the free electrons' part, is 3.2. With such a loss a zero counts only if its width is under a fifth of its energy, and this one's width is 0.29 eV, which depends on the assumed damping. By axis, the lowest plasmons are: 1.52 eV across c and none under 8 eV (a zero at 1.99 eV is too damped) along c.", "Up to 8 eV, the mean ε₂ of the transitions between bands has local peaks of 17 at 0.6 eV, 5.5 at 1.9 eV, 7.0 at 3.8 eV and 7.0 at 7.5 eV. It is already over 1 at 0.3 eV, the lowest energy that is looked at, so no onset is given. It is over 1 at the plasmon, so no clear window, in which it would stay under 1, opens there.", "At 633 nm, by axis, ε is 1.3 + 6.5i across c and −0.23 + 3.7i along c. Depending on the polarisation, it reflects 32% across c and 28% along c, a contrast of 3 points by the unrounded values.", "Between 0.5 and 5 eV, a small sphere of it in water absorbs with its most prominent peak at 1.39 eV, where its cross-section for each volume is 52 μm² per μm³ and ε is −3.5 + 2.0i for the polarisation that absorbs most. The sphere's plasmon needs ε₁ near −3.5 and a small ε₂.", "From 1.52 eV to 1.98 eV, ε₁ is negative for one polarisation and positive for another, and that is the widest of several such stretches. But to count as hyperbolic it has to be larger in size than ε₂ in both, and no such range is 0.05 eV wide. Within that stretch it comes nearest at 1.64 eV, where ε is 3.3 + 4.0i across c and −4.7 + 2.9i along c."]}, "run_times": {"this_property": ["Our DFT code, r²SCAN single point with independent-particle optics (10 atoms, 512 k-points, 47 empty bands): 2.5 min on 4 vCPUs (AMD EPYC)."]}}